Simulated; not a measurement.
{"formula": "Ba2Cu", "space_group": "I4/mmm", "property": "orbital make-up of the electronic states", "method": {"name": "r²SCAN+rVV10, with Löwdin's projections of the states", "program": "our DFT code", "known_error": "In our tests on 61 crystals, our DFT code and VASP agreed within 0.05 eV on a centre and 1 point on a share nine times in ten, but another choice of orbitals often changes a share by 10 to 60% of itself, and typically moves a centre by 0.1 eV, or by 0.3 for an early metal's d and 0.7 for a metal's p."}, "notes": ["Our DFT code projects the states on free atoms' orbitals, made orthogonal by Löwdin's method, and our own script averages over energy, so counts and shares are approximate.", "A shell's centre is the mean energy of the middle 80% of its filled states, over all its element's atoms, and its marks are the means around their 10% and 90% points. Its count includes its share of the bonds, so a formally empty shell has one too.", "Energies are from the Fermi level, and states are counted down to −12 eV, or −17 for Ba 5p. A shell may have gaps between its marks, so its centre is a mean and needn't be a level. Weight in a distant band can pull a mark far out, and the centre too.", "Densities of states are of both spins, and are converged to about 5%, except beside narrow peaks and in dips. Those at the Fermi level are averaged over about 0.1 eV, so beside a steep edge they take in its tail.", "The rest of the states lies in shells that aren't named, such as most elements' outer s, or in no orbital, as between the atoms. Most metals' empty p shells aren't projected on, so their neighbours' counts and shares take in part of that weight.", "The empty d shell of Ba is projected on for the shares, and not for the counts.", "The d shell of Ba is wide enough to take in part of the neighbours' states, so its weight at the Fermi level can be too high.", "These states are calculated without spin–orbit coupling, which would split Ba 5p."], "caution": "The crystal's structure or ground state is in some doubt; see the notes after the results.", "structure": {"cell": {"a": 3.957, "c": 14.941}, "sites": [["Ba", "4e", 0, 0, 0.377], ["Cu", "2a", 0, 0, 0]], "relaxed_in": "r²SCAN+rVV10", "starting_structure": "a calculated one from the Alexandria database"}, "values": {"filled_shells": {"Ba 5p": {"electrons_per_atom": 6.0, "centre_eV": -14.3, "lower_mark_eV": -14.7, "upper_mark_eV": -13.9}, "Cu 3d": {"electrons_per_atom": 9.9, "centre_eV": -2.73, "lower_mark_eV": -2.9, "upper_mark_eV": -2.6}}, "states_at_the_fermi_level_per_eV_per_atom": 0.73, "mean_states_per_eV_per_atom_in_ranges_from_the_fermi_level": {"−1.5 to 0 eV": 0.65, "−0.3 to 0 eV": 0.67, "0 to 0.3 eV": 0.96, "0 to 1.5 eV": 1.13}, "shares_at_the_fermi_level_percent": {"Ba 5d": 76, "Cu 3d": 3, "the rest": 21}, "states_at_the_fermi_level_per_eV_per_atom_of_its_element": {"Ba 5d": 0.83, "Cu 3d": 0.058}}, "ground_state": {"method": "r²SCAN+rVV10", "program": "our DFT code", "energy_above_hull_meV_per_atom": 54, "magnetic_order": "none"}, "notes_on_the_results": {"notes": ["Within 1.5 eV of the Fermi level the density of states, per eV and atom and averaged over about 0.1 eV, is highest (1.67) at +1.00 eV. Within 1.5 eV of the Fermi level it is lowest (0.092) at the lower end of that range.", "The remaining notes are on the crystal's structure and ground state.", "Another structure of this formula, one built by analogy with a form of Ca₂Cu, in space group Pnma, lies 38 meV per atom below the crystal."]}, "run_times": {"this_property": ["Our DFT code, r²SCAN+rVV10 single point with density of states, 2 runs (3 atoms, 9×9×9 k-mesh, 17×17×17 k-mesh for the density of states): 10 to 17 s each on 16 vCPUs (Intel Xeon).", "Of these, the runs added for the analysis of the shells (methods run: r²SCAN+rVV10) used 4.5 vCPU-minutes.", "Of these, the runs added for the analysis of the Fermi level (methods run: r²SCAN+rVV10) used 2.7 vCPU-minutes.", "A calculation may also rest on runs that weren't added for it."]}}